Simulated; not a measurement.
{"formula": "Ba3Bi2Te2S4", "space_group": "R-3m", "property": "band gap", "method": {"name": "HSE06, without phonons or spin–orbit coupling, but for the values that name the coupling", "program": "dft", "known_error": "In our tests on 56 compounds of Tl, Pb or Bi, HSE06 without spin–orbit coupling missed the measured gap by 0.5 eV on average, and was usually too wide."}, "notes": ["The change that spin–orbit coupling makes to the gap is from HSE06 made self-consistent with it.", "The gap with the coupling is the one to compare with measurement.", "In our tests on 16 gaps under 4 eV, HSE06 with the coupling was 0.2 eV narrower than measured on average, and it can be 1 eV narrower in an ionic crystal.", "The remaining notes are on the crystal's structure and ground state.", "The ground state's two gaps alone don't show whether spin–orbit coupling has inverted the bands."], "caution": "Some of these results are doubtful; see the notes after them.", "values": {"band_gap_eV": 1.18, "gap_type": "direct", "valence_top_at": "Γ", "conduction_bottom_at": "Γ", "least_direct_gap_eV": 1.18, "band_gap_with_spin_orbit_eV": 0.31, "least_direct_gap_with_spin_orbit_eV": 0.31}, "structure": {"cell": {"a": 4.408, "c": 63.337}, "sites": [["Ba", "3a", 0, 0, 0], ["Ba", "6c", 0, 0, 0.2737], ["Bi", "6c", 0, 0, 0.4491], ["Te", "6c", 0, 0, 0.1907], ["S", "6c", 0, 0, 0.0885], ["S", "6c", 0, 0, 0.3631]], "relaxed_in": "r²SCAN+rVV10", "starting_structure": "a calculated one, made by putting other elements into a structure from the Materials Project or the Crystallography Open Database and relaxing it with the learned potential PET-OMat"}, "ground_state": {"method": "r²SCAN+rVV10", "program": "dft", "energy_above_hull_meV_per_atom": 29, "band_gap_eV": 0.93, "band_gap_with_spin_orbit_eV": 0.2, "magnetic_order": "none"}, "notes_on_the_results": {"notes": ["In so narrow a gap the coupling may have inverted the bands, which this calculation doesn't check."]}, "run_times": {"this_property": ["HSE06 single point with band energies, 2 runs (11 atoms, bands at 1 k-point): 21 s (25 k-points) and 24 s (49 k-points) on 16 vCPUs (AMD EPYC).", "HSE06+SOC single point (11 atoms, 49 k-points): 2.5 min on 16 vCPUs (AMD EPYC).", "HSE06+SOC single point with band energies, 2 runs (11 atoms, 49 k-points, bands at 3 k-points): 1.9 to 2.6 min each on 32 vCPUs (AMD EPYC).", "Together these used 3.2 vCPU-hours."]}}